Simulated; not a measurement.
{"formula": "Co2Fe0.75Zr0.25Al", "space_group": "Fm-3m", "property": "random alloy", "of": {"alloy": "Co2Fe1-xZrxAl", "x": 0.25}, "method": {"name": "r²SCAN on a special quasirandom cell of 64 atoms, at 0 K and without the entropy of mixing", "program": "The DFT code, and icet 4.0 for the arrangement", "known_error": "We have no test on such alloys, and in our tests on eight alloys of two metals, the mixing energy missed the measured or fitted one by 17 meV per atom on average, and by 48 in Cu–Au."}, "notes": ["In our tests on metals, r²SCAN made strong magnets' moments 14% too large on average, and gave moments to many that have no magnetic order, which can also shift a mixing energy.", "The cell holds only 4 Zr atoms, so it is a rough stand-in for a random alloy.", "The distances are means over each shared site's 8 nearest atoms.", "r²SCAN puts the magnetic metals Cr, Fe and Co too low in energy beside many of their compounds, so one that has been made can seem unstable, most of all where that element is among its competing phases. In our tests, the formation energies of CoSb, Co₂P, Zr₂Co, HfCo₂, FeGe, FeSi and Cr₃Si lay about 0.1 to 0.2 eV per atom above measured ones, but those of Pt's alloys with Cr or Fe (CrPt₃, FePt, FePt₃ and Fe₃Pt) lay about as far below."], "caution": "Some of these results are doubtful; see the notes after them.", "structure": {"cell": {"a": 5.764}, "sites": [["Co", "8c", 0.25, 0.25, 0.25], [{"Fe": 0.75, "Zr": 0.25}, "4a", 0, 0, 0], ["Al", "4b", 0.5, 0.5, 0.5]], "relaxed_in": "r²SCAN", "starting_structure": "one between the relaxed Co2FeAl and Co2ZrAl, both begun in the structure of Co2FeAl, which is a calculated one from the Materials Project"}, "values": {"mixing_energy_meV_per_atom": 45.1, "interaction_parameter_eV_per_shared_site": 0.961, "formation_energy_eV_per_atom": -0.378, "net_spin_moment_μB_per_atom": 1.0, "mean_sizes_of_spin_moments_in_atomic_spheres_μB": {"Co": 1.18, "Fe": 2.96, "Zr": 0.23, "Al": 0.07}, "density_g_per_cm3": 7.27, "volume_Å3_per_atom": 11.97, "volume_above_vegards_law_percent": 0.0, "mean_nearest_neighbour_distances_Å": {"Co–Fe": 2.48, "Co–Zr": 2.56}}, "ground_state": {"method": "r²SCAN", "program": "dft", "energy_above_hull_meV_per_atom": 45}, "notes_on_the_results": {"notes": ["Those differ slightly, which adds to the error of any difference between the runs, and can by itself fail a check.", "The mixing energy takes the end members on their usual meshes, and would be 44.6 meV per atom with them on the cell's own k-points. In our tests on small cells of metals, the k-points left errors of up to 4 meV per atom in the mixing energy.", "The cell's spins were started in the ferromagnetic order that was found for Co2FeAl. Another cell, which was started in Co2ZrAl's order, gave a mixing energy of 45.1 meV per atom, at x = 0.25. No other start was tried, so a lower state may exist, and a real alloy's spins may be disordered. The mixing energy is taken from each end member's own lowest state, which for Co2ZrAl is antiferromagnetic.", "Of its spins, 4 of the 4 on Zr ended against the net moment, and none had turned over.", "The structure is the supercell's average, in Co2FeAl's symmetry, and the atoms lie up to 0.17 Å from its sites. A learned potential took the relaxation's first steps, and DFT finished it.", "The formation energy is relative to ferromagnetic fcc Co (lower in r²SCAN than its usual form), ferromagnetic bcc Fe, ω-Zr (lower in r²SCAN than its usual form) and fcc Al."]}, "run_times": {"this_property": ["r²SCAN single point, 7 runs: from 4 s (4 atoms, 1,024 k-points, light settings) to 24 s (8 atoms, 512 k-points, spin-polarised, light settings) on 4 vCPUs (Intel Xeon), summing to 88 s.", "r²SCAN single point (16 atoms, 256 k-points, spin-polarised, light settings): 9 s on 16 vCPUs (Intel Xeon).", "r²SCAN relaxation (4 atoms, 9×9×9 k-mesh, spin-polarised, 7 steps): 15 s on 4 vCPUs (Intel Xeon).", "r²SCAN relaxation, 3 runs (spin-polarised): from 6 s (4 atoms, 17×17×17 k-mesh, 5 steps) to 11 s (8 atoms, 392 k-points, 7 steps) on 16 vCPUs (Intel Xeon), summing to 25 s.", "r²SCAN single point, 4 runs (spin-polarised, light settings): from 7 s (4 atoms, 1,024 k-points) to 5.5 min (8 atoms, 512 k-points) on 4 vCPUs, summing to 6.1 min.", "r²SCAN single point with band energies, 2 runs (4 atoms, 17×17×17 k-mesh, spin-polarised): 11 s (bands at 5 k-points) and 19 s (bands at 145 k-points) on 4 vCPUs (Intel Xeon).", "The learned potential PET-OMat, first guess at the structure, which DFT may not use (4 atoms): 8 s on 4 vCPUs (AMD EPYC).", "r²SCAN single point, 12 runs: from 5 s (4 atoms, 6×6×6 k-mesh, spin-polarised) to 27 s (8 atoms, 768 k-points, spin-polarised) on 4 vCPUs (AMD EPYC), summing to 2.5 min.", "r²SCAN single point, 2 runs (64 atoms, 5×5×5 k-mesh, spin-polarised): 8.4 to 13 min each on 16 vCPUs (AMD EPYC).", "r²SCAN relaxation (4 atoms, 9×9×9 k-mesh, spin-polarised, 5 steps): 10 s on 4 vCPUs (AMD EPYC).", "r²SCAN relaxation, 4 runs (spin-polarised): from 9 s (4 atoms, 16×16×16 k-mesh, 4 steps) to 8.9 min (64 atoms, 4×4×4 k-mesh, 4 steps) on 16 vCPUs (AMD EPYC), summing to 16 min.", "r²SCAN single point with band energies (8 atoms, 768 k-points, bands at 193 k-points, spin-polarised): 14 s on 16 vCPUs (AMD EPYC).", "The learned potential PET-OMat, relaxations of the shaken end members, with the choice of their supercell, 2 runs (64 atoms): 14 s each on 4 vCPUs (AMD EPYC).", "icet and the learned potential PET-OMat, search for a special quasirandom structure, and its relaxation to start DFT from, 2 runs (64 atoms): 19 s each on 4 vCPUs (AMD EPYC).", "Together these used 11 vCPU-hours.", "Its runs, timed or not, include those on its pure end members."]}}